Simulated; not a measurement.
{"material": "Cu(001) on TaC(001) (rock salt structure)", "family": "metal films on conducting carbides and nitrides", "design": {"metal": "Cu(001)", "substrate": "TaC(001)"}, "interface": "Cu(001) on TaC(001) (rock salt structure)", "metal_structure": "fcc", "model": "A clean film on a clean face, at 0 K. It is strained to a common cell with at least six of its atoms to a layer, and never to a smaller one or a multiple of that, even where the two lattices match, so it usually meets the face at many different sites. The work of adhesion is the work to part them, or twice the metal's surface energy if that is less. The contact angle follows from it by the Young–Dupré equation.", "method": "r²SCAN+rVV10 with PAW at 450 eV, in the DFT code. The learned potential PET-MAD searched for the face's reconstruction and the film's placing, and DFT relaxed the lowest that it found, with the ceramic's lower half held and the film's outer layers rigid. There is no dipole correction. Each material's crystal and surface energy, and an insulator's band edges, were calculated once beforehand, and aren't among this design's timed runs.", "check_against_measurements": {"summary": "The work of adhesion was compared with published wetting, mostly read at second hand (Samsonov 1980, Xiao 1996, Nicholas 1998, Frage 2002, and others). Nearly all is of liquid drops, whose works were divided by 0.78, the median ratio of the liquids' measured tensions to the calculated surface energies. Only six pairs on these crystals were scored, too few for a verdict. Changes between Ag, Cu, Co and Ni on TiN were 0.89 J/m² off, against 1.68 for predicting none. The one change of substrate was 2.7 J/m² off, against a single doubtful angle for Co on ZrN, so the least change is supported only for a change of metal. On TiN and TiC, Ag, Cu, Co and Sn came out 0.5 to 1.2 J/m² too high. Pairs that reacted in the laboratory or were disputed were left out, though some are allowed here, such as Co on TiC. The angle was not scored, and the height is unchecked. Those six are all on the rock salt structure. Two that were found later, Cu on Mo₂C and Ag on Ti₂SnC, were missed by 0.1 and 0.2 J/m². The second was calculated to wet fully, so its value is just twice silver's surface energy. The other structures are unchecked, as are films of Sb, Bi and compounds.", "properties": {"work of adhesion": {"bar": "missed, with an error in a change of 1.30 J/m² where at most 0.45 was allowed, on 4 independent changes where 8 were needed", "least_change_taken_as_resolved": "1.5 J/m²"}}}, "work_of_adhesion_J_per_m2": 2.53, "work_to_part_J_per_m2": 2.53, "work_to_part_before_sides_relax_J_per_m2": 3.17, "work_to_part_by_PET_MAD_J_per_m2": 1.81, "given_back_as_sides_relax_J_per_m2": {"film": 0.4, "ceramic": 0.24}, "contact_angle_degrees": 75, "metal_surface_energy_J_per_m2": 2.02, "ceramic_surface_energy_mean_of_both_faces_J_per_m2": 2.14, "first_layer_above_highest_ceramic_atom_angstrom": 2.28, "first_layer_to_nearest_ceramic_atom": {"Cu–C": {"least_angstrom": 2.06, "mean_angstrom": 2.57, "film_atoms": 8, "film_atoms_near_the_least": 4, "near_means_within_angstrom": 0.35}, "Cu–Ta": {"least_angstrom": 2.64, "mean_angstrom": 2.72, "film_atoms": 8, "film_atoms_near_the_least": 8, "near_means_within_angstrom": 0.35}}, "in_the_top_angstrom_of_a_cell_of_the_bare_face": "1 C and 1 Ta", "area_angstrom2": 49.6, "film_principal_strains": [-0.0111, -0.0111], "angle_as_laid_between_film_shortest_in_plane_bond_and_face_shortest_repeat_degrees": 18.4, "k_mesh": [4, 4, 1], "structure_relaxed_by_PET_MAD": {"cell_angstrom": [[3.15, 6.299, 0.0], [-6.299, 3.15, 0.0], [0.0, 0.0, 25.572]], "elements": ["C", "C", "C", "C", "C", "Ta", "Ta", "Ta", "Ta", "Ta", "C", "C", "C", "C", "C", "Ta", "Ta", "Ta", "Ta", "Ta", "C", "C", "C", "C", "C", "Ta", "Ta", "Ta", "Ta", "Ta", "C", "C", "C", "C", "C", "Ta", "Ta", "Ta", "Ta", "Ta", "Cu", "Cu", "Cu", "Cu", "Cu", "Cu", "Cu", "Cu", "Cu", "Cu", "Cu", "Cu", "Cu", "Cu", "Cu", "Cu", "Cu", "Cu", "Cu", "Cu", "Cu", "Cu", "Cu", "Cu", "Cu", "Cu", "Cu", "Cu", "Cu", "Cu", "Cu", "Cu"], "positions_angstrom": [[-1.576, 4.724, 5.5], [-1.576, 7.873, 5.5], [-4.726, 4.724, 5.5], [1.574, 4.724, 5.5], [-1.576, 1.574, 5.5], [-3.15, 3.149, 5.703], [-3.15, 6.298, 5.703], [3.149, 6.298, 5.703], [-0.001, 3.149, 5.703], [-0.001, 6.298, 5.703], [-3.15, 3.15, 7.799], [-3.15, 6.299, 7.799], [0.0, 0.0, 7.799], [-0.0, 3.15, 7.799], [-0.0, 6.299, 7.799], [-1.575, 4.724, 7.799], [-1.575, 7.874, 7.799], [-4.724, 4.724, 7.799], [1.575, 4.724, 7.799], [-1.575, 1.575, 7.799], [-1.57, 4.73, 10.063], [-1.573, 7.873, 10.047], [-4.726, 4.72, 10.065], [1.582, 4.721, 10.065], [-1.578, 1.579, 10.062], [-3.145, 3.161, 9.989], [-3.151, 6.289, 9.989], [-0.007, 0.003, 9.988], [0.002, 3.151, 9.977], [0.014, 6.296, 9.989], [-3.159, 3.165, 12.318], [-3.134, 6.285, 12.324], [3.138, 6.288, 12.325], [0.002, 3.151, 12.315], [0.019, 6.313, 12.318], [-1.547, 4.73, 12.178], [-1.571, 7.874, 12.168], [-4.751, 4.721, 12.182], [1.582, 4.7, 12.182], [-1.576, 1.604, 12.177], [-0.459, 9.372, 14.336], [-0.041, 6.777, 14.335], [-4.026, 11.129, 14.782], [-3.051, 8.953, 14.343], [-2.63, 6.375, 14.343], [1.714, 10.364, 14.79], [-5.345, 7.766, 14.804], [-1.638, 11.68, 14.801], [0.043, 11.02, 16.448], [0.748, 8.655, 16.469], [-3.114, 12.59, 16.557], [-2.319, 10.146, 16.471], [-1.534, 7.864, 16.218], [-0.747, 5.583, 16.476], [-4.685, 9.453, 16.442], [-3.816, 7.086, 16.479], [-0.746, 9.444, 18.291], [0.042, 7.082, 18.291], [-3.896, 11.019, 18.291], [-3.108, 8.656, 18.291], [-2.321, 6.294, 18.291], [1.616, 10.231, 18.291], [-5.47, 7.869, 18.291], [-1.533, 11.806, 18.291], [0.042, 11.019, 20.072], [0.829, 8.656, 20.072], [-3.108, 12.594, 20.072], [-2.321, 10.231, 20.072], [-1.533, 7.869, 20.072], [-0.746, 5.507, 20.072], [-4.683, 9.444, 20.072], [-3.896, 7.082, 20.072]]}, "structure_relaxed_by_DFT": {"cell_angstrom": [[3.15, 6.299, 0.0], [-6.299, 3.15, 0.0], [0.0, 0.0, 25.572]], "elements": ["C", "C", "C", "C", "C", "Ta", "Ta", "Ta", "Ta", "Ta", "C", "C", "C", "C", "C", "Ta", "Ta", "Ta", "Ta", "Ta", "C", "C", "C", "C", "C", "Ta", "Ta", "Ta", "Ta", "Ta", "C", "C", "C", "C", "C", "Ta", "Ta", "Ta", "Ta", "Ta", "Cu", "Cu", "Cu", "Cu", "Cu", "Cu", "Cu", "Cu", "Cu", "Cu", "Cu", "Cu", "Cu", "Cu", "Cu", "Cu", "Cu", "Cu", "Cu", "Cu", "Cu", "Cu", "Cu", "Cu", "Cu", "Cu", "Cu", "Cu", "Cu", "Cu", "Cu", "Cu"], "positions_angstrom": [[-1.576, 4.724, 5.5], [-1.576, 7.873, 5.5], [-4.726, 4.724, 5.5], [1.574, 4.724, 5.5], [-1.576, 1.574, 5.5], [-3.15, 3.149, 5.703], [-3.15, 6.298, 5.703], [3.149, 6.298, 5.703], [-0.001, 3.149, 5.703], [-0.001, 6.298, 5.703], [-3.15, 3.15, 7.799], [-3.15, 6.299, 7.799], [0.0, 0.0, 7.799], [0.0, 3.15, 7.799], [0.0, 6.299, 7.799], [-1.575, 4.724, 7.799], [-1.575, 7.874, 7.799], [-4.724, 4.724, 7.799], [1.575, 4.724, 7.799], [-1.575, 1.575, 7.799], [-1.573, 4.721, 10.056], [-1.574, 7.874, 10.039], [-4.724, 4.726, 10.057], [1.575, 4.724, 10.057], [-1.573, 1.575, 10.056], [-3.149, 3.15, 9.989], [-3.148, 6.298, 9.99], [0.002, 0.001, 9.99], [0.002, 3.149, 9.973], [-0.001, 6.297, 9.989], [-3.159, 3.159, 12.24], [-3.136, 6.289, 12.242], [3.142, 6.287, 12.242], [0.002, 3.15, 12.24], [0.013, 6.31, 12.24], [-1.556, 4.723, 12.206], [-1.571, 7.874, 12.177], [-4.742, 4.725, 12.208], [1.576, 4.707, 12.207], [-1.572, 1.593, 12.204], [-0.368, 9.336, 14.261], [-0.097, 6.68, 14.259], [-4.111, 11.16, 14.769], [-3.022, 9.059, 14.262], [-2.747, 6.411, 14.26], [1.736, 10.431, 14.772], [-5.292, 7.735, 14.779], [-1.69, 11.612, 14.777], [0.026, 11.021, 16.395], [0.722, 8.672, 16.451], [-3.126, 12.594, 16.522], [-2.35, 10.142, 16.452], [-1.552, 7.869, 16.075], [-0.748, 5.598, 16.454], [-4.699, 9.448, 16.394], [-3.823, 7.07, 16.455], [-0.761, 9.445, 18.236], [0.026, 7.083, 18.236], [-3.911, 11.02, 18.236], [-3.124, 8.658, 18.236], [-2.336, 6.296, 18.236], [1.601, 10.233, 18.236], [-5.486, 7.87, 18.236], [-1.549, 11.808, 18.236], [0.026, 11.02, 20.016], [0.814, 8.658, 20.016], [-3.124, 12.595, 20.016], [-2.336, 10.233, 20.016], [-1.549, 7.87, 20.016], [-0.761, 5.508, 20.016], [-4.698, 9.445, 20.016], [-3.911, 7.083, 20.016]]}, "run_times": ["search of a film's placings with PET-MAD (72 atoms): 31 s on 16 vCPUs (AMD EPYC).", "r²SCAN+rVV10 relaxation of a slab, 5 runs (32 to 72 atoms): 23 to 303 s each on 16 vCPUs (AMD EPYC, Intel Xeon)."]}